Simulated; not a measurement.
{"formula": "In", "space_group": "Cmce", "property": "relaxed structure and formation energy", "method": {"name": "r²SCAN", "program": "dft", "known_error": "On elements in our tests, it missed measured volumes by 1.5% on average. Its competing phases and elements may have used any of our builds. Put on one zero, their energies agreed within 0.13 meV per atom in nine of ten, but about one magnetic run in fifty ended in another state."}, "notes": ["A learned potential took the relaxation's first steps, and DFT finished it. No distortion of lower symmetry was looked for, except any that an order of spins or orbitals brings, so the crystal may be unstable against one.", "The hull is built from a list of measured and predicted phases of these elements, in the same method. Most of those were relaxed by a learned potential and then loosely by DFT, which in a few left the potential's cell as it was.", "The states at the Fermi level are averaged over about 0.1 eV."], "structure": {"cell": {"a": 5.137, "b": 8.716, "c": 5.159}, "sites": [["In", "8f", 0, 0.1563, 0.0846]], "relaxed_in": "r²SCAN", "before_relaxation": {"source": "a calculated one from the Open Quantum Materials Database", "space_group": "Cmce", "cell": {"a": 5.155, "b": 8.802, "c": 5.154}, "sites": [["In", "8f", 0, 0.1556, 0.0814]]}}, "values": {"formation_energy_eV_per_atom": -0.02, "energy_above_hull_meV_per_atom": 0, "cohesive_energy_eV_per_atom": 2.42, "band_gap_eV": 0.0, "states_at_fermi_level_per_eV_per_atom": 0.22, "unenhanced_sommerfeld_coefficient_mJ_per_K2_per_mol_of_atoms": 0.52, "density_g_per_cm3": 6.6, "volume_Å3_per_atom": 28.87, "magnetic_order": "none", "dimensions_of_bonding": 3, "is_polar": false, "nearest_neighbours_Å": {"In–In": 2.86}, "neighbours": {"In": "7 In at 2.86 to 3.17 Å"}}, "measured": ["Measured on In (I4/mmm): Sommerfeld coefficient 1.672 mJ/(K²·mol of atoms).", "Measured on In (tetragonal, I4/mmm): Sommerfeld coefficient 1.6 mJ/(K²·mol of atoms).", "Measured on In (I4/mmm): band gap 0 eV (a metal, no gap).", "Measured on In (I4/mmm): cohesive energy 2.52 eV per atom (0 K).", "Measured on In (I4/mmm): cohesive energy 243.3 kJ/mol (standard enthalpy of atomisation).", "Measured on In (I4/mmm): cohesive energy 250.9 kJ/mol, or 2.6 eV per atom.", "Measured on In (distorted ccp, I4/mmm): density 7.31 g/cm³.", "Measured on In (distorted fcc, I4/mmm): density 7.3 g/cm³.", "Measured on In (face-centred tetragonal, I4/mmm): density 7.3 g/cm³ (293 K).", "Measured on In (I4/mmm): volume 26.02 Å³/atom (diffraction).", "Measured on In (I4/mmm): volume 25.49 Å³/atom (diffraction).", "Measured on In (I4/mmm): volume 26.14 Å³/atom (diffraction)."], "notes_on_the_results": {"notes": ["The formation energy is relative to tetragonal In.", "Another structure of this formula, a measured one (COD 2100456) in space group I4/mmm, lies 20 meV per atom above the crystal.", "No moments survive from a start with parallel spins.", "Its electrons could fill whole bands, but these overlap the next by at least 1.03 eV."]}, "run_times": {"relaxation_and_ground_state": ["The learned potential PET-MAD, first guess at the structure, which DFT may not use (4 atoms): 14 s on 4 vCPUs (AMD EPYC).", "r²SCAN single point (4 atoms, 96 k-points, spin-polarised): 8 s on 4 vCPUs (Intel Xeon).", "r²SCAN relaxation (4 atoms, 300 k-points, 5 steps): 12 s on 4 vCPUs (Intel Xeon).", "r²SCAN relaxation (4 atoms, 1,792 k-points, 7 steps): 19 s on 16 vCPUs (Intel Xeon).", "r²SCAN single point with band energies (4 atoms, 384 k-points, bands at 324 k-points): 14 s on 4 vCPUs (Intel Xeon).", "Together these used 8.3 vCPU-minutes."]}}